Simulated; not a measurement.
{"formula": "K3LiCe3S8", "space_group": "R-3m", "property": "electric field gradients and quadrupole couplings", "method": {"name": "r²SCAN+rVV10", "program": "dft", "known_error": "In our tests on 74 crystals, 83 quadrupole couplings of various elements lay typically 10% from the measured ones, and within 25% four times in five, though small ones can be far off."}, "notes": ["The gradients are for atoms at rest. Vzz is the tensor's principal value of largest size. A coupling is the size of eQVzz/h, for the isotope's tabulated quadrupole moment Q (Stone, IAEA, INDC(NDS)-0833, 2021). A site's number counts its element's sites in the structure's order.", "Spin–orbit coupling is left out, which can move the gradients at and beside Ce. In our tests it moved some heavy elements' by next to nothing, and Bi's in Bi₂Se₃ by over half.", "The remaining notes are on the crystal's structure and ground state.", "r²SCAN leaves the 4f electron of trivalent Ce at the Fermi level, which can make an insulator a metal. A partly filled 4f shell has several states in r²SCAN, and a calculation can end in one that is up to 0.1 eV per atom above the lowest."], "caution": "Some of these results are doubtful; see the notes after them.", "structure": {"cell": {"a": 8.101, "c": 21.698}, "sites": [["K", "9d", 0.5, 0, 0.5], ["Li", "3a", 0, 0, 0], ["Ce", "9e", 0.5, 0, 0], ["S", "6c", 0, 0, 0.2635], ["S", "18h", 0.1616, 0.8384, 0.6016]], "relaxed_in": "r²SCAN+rVV10", "starting_structure": "a calculated one from the Alexandria database"}, "values": {"sites": {"K": {"Vzz_1e21_V_per_m2": -1.58, "asymmetry": 0.53, "isotope": "39K", "quadrupole_coupling_size_MHz": 2.31, "highest_NQR_line_MHz": 1.21}, "Li": {"Vzz_1e21_V_per_m2": 0.04, "asymmetry": 0.0, "Vzz_axis": "along c", "isotope": "7Li", "quadrupole_coupling_size_MHz": 0.038, "highest_NQR_line_MHz": 0.019}, "Ce": {"Vzz_1e21_V_per_m2": 11.2, "asymmetry": 0.18}, "S1": {"Vzz_1e21_V_per_m2": 0.21, "asymmetry": 0.0, "isotope": "33S", "quadrupole_coupling_size_MHz": 0.356, "highest_NQR_line_MHz": 0.178}, "S2": {"Vzz_1e21_V_per_m2": 1.09, "asymmetry": 0.96, "isotope": "33S", "quadrupole_coupling_size_MHz": 1.82, "highest_NQR_line_MHz": 1.04}}}, "ground_state": {"method": "r²SCAN+rVV10", "program": "dft", "energy_above_hull_meV_per_atom": 83, "magnetic_order": "none"}, "notes_on_the_results": {"notes": ["Where the asymmetry is near 1, Vzz's sign and axis say little.", "The remaining notes are on the crystal's structure and ground state.", "At its size, the gap in r²SCAN+rVV10 is typically 20 to 40% too narrow, by our tests, and can be under half the real one.", "Its Ce comes out tetravalent, with no moment, which is doubtful in a compound without N, O, F or Cl: in our tests Ce was trivalent in all 30 such compounds that had a gap and a measured structure, though most of their formulas ask for that. So the real crystal, if it exists, may have moments on Ce, and then a narrower gap or none, whatever the method's usual error."]}, "run_times": {"this_property": ["r²SCAN+rVV10 single point with electric field gradients (15 atoms, 100 k-points): 23 s on 4 vCPUs (AMD EPYC)."]}}